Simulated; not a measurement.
{"formula": "C16H14BrNO2", "space_group": "P2_1", "property": "spin–orbit splittings at the band edges", "method": {"name": "r²SCAN with spin–orbit coupling", "program": "dft", "known_error": "In our tests on 11 semiconductors with no atom heavier than tellurium, r²SCAN's split-off energies were typically 5% under the measured ones (in Carrier and Wei, arXiv:cond-mat/0403409), while its gaps are usually too narrow, and its spin splittings have had only one test against measurement (Sakano et al., arXiv:1205.3005)."}, "notes": ["The bands, and so the gap, were made self-consistent with spin–orbit coupling, with no atom moved.", "Coordinates of k are in the reciprocal axes of the conventional cell.", "The remaining notes are on the crystal's structure and ground state.", "In a crystal of molecules, the gap in r²SCAN+rVV10 was typically 35 to 45% narrower than by G₀W₀ in our tests."], "values": {"r²SCAN_gap_without_the_coupling_eV": 3.86, "r²SCAN_gap_with_the_coupling_eV": 3.86, "valence_top_at": "zone-boundary point k = (0.5, 0.5, 0)", "conduction_bottom_at": "zone-boundary point k = (0, 0, 0.5)", "valence_spin_splitting_meV": 0, "conduction_spin_splitting_meV": 0, "conduction_spin_splitting_coefficient_α_eV_Å": "under 0.05"}, "structure": {"cell": {"a": 5.828, "b": 7.818, "c": 15.198, "beta": 97.24}, "sites": [["C", "2a", -0.0018, 0, 0.2282], ["C", "2a", 0.0344, 0.2746, 0.4209], ["C", "2a", 0.0816, 0.6129, 0.3848], ["C", "2a", 0.0839, 0.799, 0.3635], ["C", "2a", 0.0856, 0.6757, 0.1368], ["C", "2a", 0.111, 0.1083, 0.1625], ["C", "2a", 0.1494, 0.8757, 0.6155], ["C", "2a", 0.1539, 0.5522, 0.0796], ["C", "2a", 0.1614, 0.8631, 0.2734], ["C", "2a", 0.2342, 0.7295, 0.2109], ["C", "2a", 0.2515, 0.3491, 0.4384], ["C", "2a", 0.2774, 0.5213, 0.4191], ["C", "2a", 0.3591, 0.9431, 0.3357], ["C", "2a", 0.3737, 0.482, 0.0971], ["C", "2a", 0.4521, 0.654, 0.2274], ["C", "2a", 0.477, 0.0298, 0.8287], ["H", "2a", -0.0151, 0.1957, 0.1273], ["H", "2a", 0.0068, 0.1414, 0.4359], ["H", "2a", 0.0602, 0.5817, 0.7208], ["H", "2a", 0.0376, 0.513, 0.022], ["H", "2a", 0.0853, 0.2308, 0.8784], ["H", "2a", 0.0774, 0.3584, 0.6228], ["H", "2a", 0.1581, 0.4368, 0.8036], ["H", "2a", 0.1836, 0.0297, 0.1134], ["H", "2a", 0.2521, 0.1847, 0.1964], ["H", "2a", 0.3206, 0.8208, 0.6318], ["H", "2a", 0.3068, 0.973, 0.8146], ["H", "2a", 0.3995, 0.2748, 0.4667], ["H", "2a", 0.4453, 0.5823, 0.4309], ["H", "2a", 0.4274, 0.1888, 0.7152], ["O", "2a", 0.2827, 0.8891, 0.4122], ["O", "2a", 0.4722, 0.5277, 0.6695], ["N", "2a", 0.1281, 0.0419, 0.6319], ["Br", "2a", 0.4766, 0.3203, 0.0174]], "relaxed_in": "r²SCAN+rVV10", "starting_structure": "a measured one from the Crystallography Open Database"}, "ground_state": {"method": "r²SCAN+rVV10", "program": "dft", "energy_above_hull_meV_per_atom": 251, "magnetic_order": "none"}, "notes_on_the_results": {"notes": ["Without the coupling, neither edge is a threefold level that lies clear of the other bands, so no split-off energy is given.", "Spins at the valence edge: the band's two branches lie within 1 meV of each other. At the zone-boundary point k = (0.5, 0.5, 0) the level is fourfold, or nearly, so no one linear coefficient describes it.", "Spins at the conduction edge: the band's two branches lie within 1 meV of each other. Near the zone-boundary point k = (0, 0, 0.5) they have no splitting that is linear in k, or one with a coefficient under 0.05 eV Å.", "The remaining notes are on the crystal's structure and ground state.", "Its volume ends 7% smaller than in the measured structure from which it began. The calculation leaves out thermal and zero-point expansion."]}, "run_times": {"this_property": ["r²SCAN single point, 2 runs (68 atoms): 9 s (16 k-points) and 67 s (60 k-points) on 16 vCPUs.", "r²SCAN single point with band energies, 2 runs (68 atoms, 16 k-points): 18 s (bands at 26 k-points) and 31 s (bands at 52 k-points) on 16 vCPUs (AMD EPYC).", "r²SCAN+SOC single point with band energies (68 atoms, 16 k-points, with a search for the band edges over many further k-points): 5.7 min on 16 vCPUs (Intel Xeon).", "Together these used 2.1 vCPU-hours."]}}